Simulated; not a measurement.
{"formula": "InIrSe3", "space_group": "R-3", "property": "Seebeck coefficient against doping and temperature", "of": {"carriers": "electrons"}, "method": {"name": "Boltzmann equation at a constant relaxation time, on r²SCAN's bands with spin–orbit coupling and without rVV10", "program": "The DFT code and BoltzTraP2 26.3.1", "known_error": "In our tests on 18 doped crystals with gaps under 1 eV in r²SCAN, it missed 76 measured coefficients by 24 μV/K in the median, and nine in ten by under 100."}, "notes": ["BoltzTraP2 interpolated the bands from 247 k-points that symmetry leaves distinct, and misses further points near the edges by about 1 meV.", "The undoped values hang on the gap, and the coefficient above all on the assumption that electrons and holes have the same relaxation time. At 300 K they hold only for a perfect crystal, since a real one's defects can outnumber so few carriers.", "Each mass is that of one parabolic band with as many electrons and the same conductivity or Seebeck coefficient. Those are of the electrons alone, and count the undoped crystal's own among them.", "The values without an axis are for grains of all orientations side by side.", "While one sign of carrier conducts, the coefficient depends on how the relaxation time changes with energy, and not on its length. The second set of values has scattering in proportion to the density of states, which in doped crystals missed measurements by more, nearly always falling short, and sometimes had the wrong sign.", "Doping only moves the Fermi level in the static crystal's bands, which is crude at 10²¹ per cm³. Phonon drag and polarons are left out, and whether the crystal can be so doped or so heated isn't calculated."], "caution": "Some of these results are doubtful; see the notes after them.", "values": {"net_doping_per_cm3": [1e+18, 1e+19, 1e+20, 1e+21], "seebeck_coefficient_microvolt_per_K": {"300 K": [-245, -92, -34, null], "600 K": [-169, -160, -94, -90], "900 K": [-123, -143, -153, -110]}, "seebeck_coefficient_with_scattering_by_density_of_states_microvolt_per_K": {"300 K": [-186, -42, 34, null], "600 K": [-166, -91, 27, 10], "900 K": [-109, -94, -8, 27]}, "seebeck_coefficient_by_axis_microvolt_per_K": {"a": {"300 K": [-242, -88, -13, null], "600 K": [-140, -144, -55, -91], "900 K": [-59, -84, -106, -106]}, "c": {"300 K": [-252, -101, -56, null], "600 K": [-226, -190, -132, -89], "900 K": [-221, -225, -198, -112]}}, "conductivity_over_relaxation_time_1e18_per_ohm_m_s": {"300 K": [0.17, 1.4, 6.6, null], "600 K": [0.53, 1.3, 5.8, 25], "900 K": [1.7, 1.9, 5.0, 25]}, "conductivity_over_relaxation_time_by_axis_1e18_per_ohm_m_s": {"a": {"300 K": [0.18, 1.4, 5.1, null], "600 K": [0.52, 1.2, 4.4, 12], "900 K": [1.5, 1.7, 3.6, 12]}, "c": {"300 K": [0.16, 1.5, 9.6, null], "600 K": [0.54, 1.4, 8.7, 52], "900 K": [2.0, 2.3, 7.7, 50]}}, "undoped_seebeck_coefficient_microvolt_per_K": {"300 K": -336, "600 K": -157, "900 K": -121}, "undoped_seebeck_coefficient_with_scattering_by_density_of_states_microvolt_per_K": {"300 K": -420, "600 K": -177, "900 K": -110}, "undoped_seebeck_coefficient_by_axis_microvolt_per_K": {"a": {"300 K": -306, "600 K": -124, "900 K": -56}, "c": {"300 K": -405, "600 K": -223, "900 K": -220}}, "undoped_conductivity_over_relaxation_time_1e18_per_ohm_m_s": {"300 K": 0.012, "600 K": 0.48, "900 K": 1.6}, "undoped_conductivity_over_relaxation_time_by_axis_1e18_per_ohm_m_s": {"a": {"300 K": 0.012, "600 K": 0.48, "900 K": 1.5}, "c": {"300 K": 0.01, "600 K": 0.47, "900 K": 1.9}}, "undoped_carriers_of_each_sign_per_cm3": {"300 K": 5.9e+16, "600 K": 3.3e+18, "900 K": 1.9e+19}, "fermi_level_above_the_conduction_band_bottom_eV": {"300 K": [0.0, 0.1, 0.32, null], "600 K": [0.0, 0.07, 0.27, 0.49], "900 K": [0.05, 0.07, 0.21, 0.47]}, "conductivity_mass_in_electron_masses": {"300 K": [0.16, 0.19, 0.43, null], "600 K": [0.22, 0.24, 0.48, 1.1], "900 K": [0.38, 0.4, 0.58, 1.1]}, "seebeck_mass_in_electron_masses": {"300 K": [0.14, 0.15, 0.24, null], "600 K": [0.17, 0.18, 0.36, 1.6], "900 K": [0.29, 0.3, 0.48, 1.3]}, "highest_power_factor_over_relaxation_time_1e10_W_per_m_K2_s": {"300 K": 8.5, "600 K": 20, "900 K": 30}, "doping_at_that_power_factor_per_cm3": {"300 K": 8e+20, "600 K": 9e+20, "900 K": 9e+20}, "seebeck_coefficient_at_that_power_factor_microvolt_per_K": {"300 K": -64, "600 K": -93, "900 K": -114}, "with_a_coefficient_of_at_least_100_microvolt_per_K": {"highest_power_factor_over_relaxation_time_1e10_W_per_m_K2_s": {"300 K": 1.3, "600 K": 20}, "doping_at_that_power_factor_per_cm3": {"300 K": 4e+18, "600 K": 7e+20}, "seebeck_coefficient_at_that_power_factor_microvolt_per_K": {"300 K": -140, "600 K": -100}}, "gap_of_these_bands_eV": 0.3}, "structure": {"cell": {"a": 6.573, "c": 19.561}, "sites": [["In", "3a", 0, 0, 0], ["In", "3b", 0, 0, 0.5], ["Ir", "6c", 0, 0, 0.1743], ["Se", "18f", 0.0161, 0.3159, 0.9021]], "relaxed_in": "r²SCAN+rVV10", "starting_structure": "a calculated one from the Alexandria database"}, "ground_state": {"method": "r²SCAN+rVV10", "program": "dft", "energy_above_hull_meV_per_atom": 63, "magnetic_order": "none"}, "notes_on_the_results": {"notes": ["The undoped crystal's own electrons and holes change the coefficient by 10 μV/K or more up to 10¹⁹ per cm³ at 600 K and up to 10¹⁹ at 900 K, and the second set's often at heavier doping and lower temperature too. Those values hang on the gap, and on giving electrons and holes the same relaxation time. r²SCAN usually makes a gap too narrow. HSE06 gives these bands a gap of 0.73 eV.", "The bands have a gap of 0.30 eV, against a gap of 0.33 eV without spin–orbit coupling.", "Within 0.3 eV of their bottom, the conduction bands have minima at Γ (one valley).", "A null Seebeck coefficient at one doping is where the Fermi level would lie over 0.5 eV beyond the gap, which wasn't calculated.", "The highest power factor is sought among the dopings of 10¹⁷ to 10²¹ per cm³ that give the coefficient the carriers' own sign, and leave the Fermi level within 0.5 eV of the gap. At 300 and 600 K its coefficient is under 100 μV/K in size, so the carriers' own conduction of heat would leave a poor thermoelectric.", "The remaining notes are on the crystal's structure and ground state.", "In r²SCAN+rVV10, a gap as narrow as this crystal's is often half the real one, or less."]}, "run_times": {"this_property": ["r²SCAN single point, 2 runs (10 atoms): 8 s (50 k-points) and 17 s (196 k-points) on 4 vCPUs (AMD EPYC).", "r²SCAN single point with band energies (10 atoms, 100 k-points, bands at 91 k-points): 11 s on 16 vCPUs (AMD EPYC).", "r²SCAN single point with band energies, 3 runs (10 atoms, 100 k-points): from 12 s (bands at 15 k-points) to 15 s (bands at 27 k-points) on 4 vCPUs (AMD EPYC), summing to 40 s.", "r²SCAN+SOC single point with band energies, 4 runs (10 atoms, 98 k-points): from 15 s (bands at 3 k-points) to 2.4 min (bands at 234 k-points) on 16 vCPUs (Intel Xeon), summing to 3.5 min.", "BoltzTraP2, band interpolation and Boltzmann transport (10 atoms, 7 bands, 247 irreducible k-points): 12 s on 4 vCPUs (AMD EPYC).", "BoltzTraP2, band interpolation and search for valleys (10 atoms, 7 bands, 247 irreducible k-points): 9 s on 4 vCPUs (AMD EPYC).", "Together these used 64 vCPU-minutes."]}}